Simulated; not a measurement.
{"formula": "Ba2Sr6Ca", "space_group": "C2/m", "property": "Bader charges", "method": {"name": "r²SCAN, with Bader's analysis of the density", "program": "our DFT code", "known_error": "In our tests on over 100 crystals, our DFT code's and VASP's mean charges of an element differed by 0.01 e in the median, and by about 0.3 e at most, in perchlorates, where our DFT code's match a calculation with all the electrons."}, "notes": ["Sites are numbered by element in the order of the structure's list, and are given only where an element's atoms differ by 0.05 e or more.", "A Bader charge is not an oxidation state: in a salt it's usually smaller, and in an alloy it also counts how the atoms share the space.", "Our own script averages the atoms' charges, and gives any maximum of the density on a bond between two like atoms of a non-metal or metalloid to those atoms.", "Electrons between the atoms, as in an electride, count as an atom's unless the density has a maximum there."], "caution": "The crystal's structure or ground state is in some doubt; see the notes after the results.", "values": {"mean_charges_e": {"Ba": 0.31, "Sr": 0.14, "Ca": -1.47}, "charges_of_unlike_sites_e": {"Sr1": -0.22, "Sr2": 0.43, "Sr3": 0.22}, "mean_basin_volumes_Å3": {"Ba": 54.3, "Sr": 52.9, "Ca": 82.1}}, "structure": {"cell": {"a": 15.588, "b": 4.852, "c": 14.083, "beta": 107.43}, "sites": [["Ba", "4i", 0.334, 0, 0.4395], ["Sr", "4i", -0.004, 0, 0.674], ["Sr", "4i", 0.3401, 0, 0.1056], ["Sr", "4i", 0.3362, 0, 0.7921], ["Ca", "2a", 0, 0, 0]], "relaxed_in": "r²SCAN", "starting_structure": "a calculated one from the Alexandria database"}, "ground_state": {"method": "r²SCAN", "program": "our DFT code", "energy_above_hull_meV_per_atom": 33, "magnetic_order": "none", "kind_of_order_is_decided_in_this_method": false}, "notes_on_the_results": {"notes": ["The remaining notes are on the crystal's structure and ground state.", "The crystal's relaxation moved far from the starting structure.", "Another structure of this formula, one from Alexandria in space group C2/m too, with much the same sites, lies 20 meV per atom below the crystal.", "A rougher run with a net moment of 1 μB held in the primitive cell lay 27 meV per atom lower, so a state with moments probably lies lower."]}, "run_times": {"this_property": ["Our DFT code, r²SCAN single point with Bader charges (9 atoms, 216 k-points): 36 s on 16 vCPUs (AMD EPYC)."]}}